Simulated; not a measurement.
{"formula": "LiLaIn2Cl6", "space_group": "C2/m", "property": "effective masses", "method": {"name": "r²SCAN+rVV10 without spin–orbit coupling or phonons, as the bare bands' conductivity masses, averaged over each edge's carriers at 300 K", "program": "The DFT code and BoltzTraP2 26.3.1", "known_error": "In our tests against HSE06 with spin–orbit coupling, r²SCAN's mean masses were 8% off for the electrons of 12 semiconductors and 13% off for the holes of nine, which were mostly too light."}, "notes": ["A carrier's mass is the harmonic mean over directions.", "The distance to the next band is the least at one k-point, among the states within 0.1 eV of the edge.", "Spin–orbit coupling on its heavy atoms can change the masses markedly.", "Coordinates of k are in the reciprocal axes of the conventional cell.", "The remaining notes are on the crystal's structure and ground state.", "The gap of a halide in r²SCAN+rVV10 is typically 25 to 35% too narrow, by our tests."], "structure": {"cell": {"a": 12.44, "b": 7.218, "c": 7.567, "beta": 125.14}, "sites": [["Li", "2a", 0, 0, 0], ["La", "2d", 0, 0.5, 0.5], ["In", "4i", 0.2644, 0, 0.7894], ["Cl", "4i", 0.2359, 0, 0.3267], ["Cl", "8j", 0.0555, 0.244, 0.8178]], "relaxed_in": "r²SCAN+rVV10", "starting_structure": "a calculated one from the Alexandria database"}, "values": {"electron_mass_mₑ": 0.58, "electron_masses_by_direction_mₑ": {"at 8° from the normal to the bc plane": 0.38, "along b": 0.69, "at 8° from c": 0.91}, "electron_density_of_states_mass_mₑ": 0.6, "effective_density_of_conduction_states_at_300_K_per_cm3": 1.2e+19, "conduction_bottom_at": "zone-boundary point k = (1, 0, 0)", "distance_to_the_next_conduction_band_eV": 0.56, "hole_mass_mₑ": 2.0, "hole_masses_by_direction_mₑ": {"along b": 1.3, "at 12° from a": 2.2, "at 12° from the normal to the ab plane": 3.3}, "hole_density_of_states_mass_mₑ": 3.8, "effective_density_of_valence_states_at_300_K_per_cm3": 1.8e+20, "valence_top_at": "zone-boundary point k = (0.5, 0.5, −0.5)", "distance_to_the_next_valence_band_eV": 0.0}, "ground_state": {"method": "r²SCAN+rVV10", "program": "dft", "energy_above_hull_meV_per_atom": 77, "magnetic_order": "none"}, "run_times": {"this_property": ["r²SCAN+rVV10 single point with band energies, 6 runs (10 atoms, 36 k-points): from 6 s (bands at 57 k-points) to 17 s (bands at 320 k-points) on 16 vCPUs (Intel Xeon), summing to 59 s.", "BoltzTraP2, band interpolation and Boltzmann transport (10 atoms, 3 bands, 653 irreducible k-points): 24 s on 4 vCPUs (AMD EPYC).", "Together these used 17 vCPU-minutes."]}}